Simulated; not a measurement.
{"formula": "AgAu4Zn4", "space_group": "I4/m", "property": "optical response and colour of a metal", "method": {"name": "r²SCAN", "program": "dft", "known_error": "In our tests on 21 metals, its reflectance near 633 nm missed the measured one by 4 percentage points in the median, but by 19 to 28 in copper, TiN and AuAl₂, and in an earlier test by 38 in VN."}, "notes": ["The spectrum is that of independent particles, without local fields or spin–orbit coupling. The free electrons' damping isn't calculated, but taken as 0.1 eV. The transitions between bands are smeared by 0.1 eV, and their lifetimes, which would smooth peaks and dips, are left out.", "A reflectance is a flat surface's at normal incidence, and the colour is that of its mirror reflection in daylight. They and ε are means over polarisations. The film is free-standing and has that mean ε, and the sunlight is AM1.5G. The sphere is far smaller than the wavelength, and a value for a range is a mean over photon energy.", "r²SCAN puts the filled d bands of Au too high, so any transitions from them begin too low, in a true metal by some tenths of an eV.", "The lowest plasmon is taken as the first energy at which ε₁ rises through zero with an ε₂ under 2, or under 5 if that zero is sharp."], "structure": {"cell": {"a": 8.261, "c": 4.261}, "sites": [["Ag", "2a", 0, 0, 0], ["Au", "8h", 0.3016, 0.3551, 0], ["Zn", "8h", 0.0171, 0.6596, 0]], "relaxed_in": "r²SCAN", "starting_structure": "a calculated one from the Alexandria database"}, "values": {"unscreened_plasma_energy_of_free_electrons_eV": 7.72, "least_unscreened_plasma_energy_over_polarisations_eV": 7.57, "polarisation_of_plasmon_and_onset": "none, as they are those of the mean ε", "lowest_plasmon_eV": null, "interband_onset_eV": null, "reflectance_percent": {"450 nm": 67, "550 nm": 73, "633 nm": 75, "650 nm": 77}, "permittivity_at_633_nm": {"ε1": -16, "ε2": 13}, "interband_ε2": {"0.5 eV": 134, "0.75 eV": 58, "1 eV": 29, "1.25 eV": 16, "1.5 eV": 11, "2 eV": 12, "3 eV": 7.5, "5 eV": 4.2}, "plasmonic_quality_−ε1/ε2_at_633_nm": 1.3, "colour_CIELAB": {"L*": 88, "a*": 0, "b*": 4, "C*": 4}, "sunlight_absorbed_by_an_opaque_piece_percent": 19, "daylight_through_a_10_nm_film_percent": 29, "width_of_hyperbolic_range_eV": 0.0, "absorption_of_a_small_sphere_in_water_um2_per_um3": {"400 to 700 nm": 17, "700 to 1350 nm": 1.7}, "mean_interband_ε2_from_800_to_2500_nm": 42}, "ground_state": {"method": "r²SCAN", "program": "dft", "energy_above_hull_meV_per_atom": 75, "magnetic_order": "none"}, "notes_on_the_results": {"notes": ["The free electrons' plasma energy is 7.72 eV (7.8 across c and 7.6 along c). The mean ε₁ first rises through zero at 7.51 eV, but with an ε₂ of 3.0 that is too damped to count as a plasmon. With such a loss a zero counts only if its width is under a fifth of its energy, and this one's width is 7.28 eV. The mean ε has no plasmon up to 23 eV.", "The mean ε₂ of the transitions between bands is already over 1 at 0.3 eV, the lowest energy that is looked at, so no onset is given.", "At 633 nm, depending on the polarisation, it reflects 77% across c and 72% along c, a contrast of 5 points.", "The absorption of a small sphere of it in water has no strong, clear peak between 0.5 and 5 eV, but rises to 109 μm² per μm³ by 5 eV. The sphere's plasmon needs ε₁ near −3.5 and a small ε₂.", "From 7.70 eV to 8 eV, the highest that is looked at, ε₁ is negative for one polarisation and positive for another. But to count as hyperbolic it has to be larger in size than ε₂ in both, and no such range is 0.05 eV wide. Within that stretch it comes nearest at 7.73 eV, where ε is 0.06 + 2.9i across c and −0.07 + 3.4i along c."]}, "run_times": {"this_property": ["r²SCAN single point with independent-particle optics (9 atoms, 500 k-points, 250-point k-mesh for the optics, 118 bands, k·p interpolation between the k-points): 1.8 min on 4 vCPUs (Intel Xeon)."]}}